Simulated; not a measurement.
{"formula": "CeYAc2O6", "space_group": "P2_1/c", "property": "orbital make-up of the electronic states", "method": {"name": "r²SCAN+U (U = 1 eV on Ce), with Löwdin's projections of the states", "program": "dft", "known_error": "We haven't tested it with a U on an f shell, and without a U another choice of orbitals often changes a share by 10 to 60% of itself, and typically moves a centre by 0.1 eV, or by 0.3 for an early metal's d and 0.7 for a metal's p."}, "notes": ["The DFT code projects the states on free atoms' orbitals, made orthogonal by Löwdin's method, and our own script averages over energy, so counts and shares are approximate.", "A shell's centre is the mean energy of the middle 80% of its filled states, over all its element's atoms, and its marks are the means around their 10% and 90% points. Its count includes its share of the bonds, so a formally empty shell has one too.", "What a shell has below the lowest energy that is counted, as in the 2s bands of N, O and F, is left out, so its count can be short.", "Energies are from the valence-band top, and states are counted down to −12 eV. A shell may have gaps between its marks, so its centre is a mean and needn't be a level. Weight in a distant band can pull a mark far out, and the centre too.", "The U lowers the filled states of the shell that it acts on and raises the empty ones, so these figures depend on its size.", "The shares of the highest filled and the lowest empty state are means over any states that are degenerate with them. Those within 0.3 eV can differ, since a flatter band nearby can outweigh that state.", "The d shells of Ce, Y and Ac are wide enough to take in part of the neighbours' states, so their weight in the filled states can be too high.", "The f shell of Ac is empty in the free atom, so its count is mixed in from other states, and its weight in the filled states depends much on the projection.", "r²SCAN puts the empty f levels of Ac too low, so their share of the lowest empty states can be too high.", "These states are calculated without spin–orbit coupling, which would split Ce 4f.", "The remaining notes are on the crystal's structure and ground state.", "In our tests on UO₂, CeO₂ and CeF₃, the gap in r²SCAN+U was about 1 to 3 eV too narrow (against the measured gaps in Chen and Kaltsoyannis, J. Phys. Chem. C 126, 11426, 2022; Lukens et al., Chemical Science, 2023; and Itoh et al., Journal of Luminescence, 2009).", "r²SCAN+U can choose the wrong magnetic order, or give one to a crystal that really has none."], "caution": "Some of these results are doubtful; see the notes after them.", "structure": {"cell": {"a": 6.086, "b": 6.287, "c": 10.686, "beta": 124.54}, "sites": [["Ce", "2a", 0, 0, 0], ["Y", "2d", 0.5, 0, 0.5], ["Ac", "4e", 0.2645, 0.0493, 0.7486], ["O", "4e", 0.1313, 0.0589, 0.2575], ["O", "4e", 0.267, 0.691, 0.0657], ["O", "4e", 0.3813, 0.203, 0.0709]], "relaxed_in": "r²SCAN+U (U = 1 eV on Ce)", "starting_structure": "a calculated one from the Alexandria database"}, "values": {"filled_shells": {"Ce 5d": {"electrons_per_atom": 1.2, "centre_eV": -4.96, "lower_mark_eV": -5.7, "upper_mark_eV": -3.9}, "Ce 4f": {"electrons_per_atom": 1.2, "centre_eV": -0.49, "lower_mark_eV": -3.9, "upper_mark_eV": 0.0}, "Y 4d": {"electrons_per_atom": 1.2, "centre_eV": -4.9, "lower_mark_eV": -5.6, "upper_mark_eV": -4.0}, "Ac 6d": {"electrons_per_atom": 1.1, "centre_eV": -4.78, "lower_mark_eV": -5.6, "upper_mark_eV": -3.8}, "Ac 5f": {"electrons_per_atom": 0.4, "centre_eV": -4.26, "lower_mark_eV": -5.3, "upper_mark_eV": -3.5}, "O 2p": {"electrons_per_atom": 4.8, "centre_eV": -4.33, "lower_mark_eV": -5.4, "upper_mark_eV": -3.4}}, "shares_within_0.3_eV_of_the_valence_band_top_percent": {"Ce 4f": 98, "Ac 6d": 1}, "shares_within_0.3_eV_of_the_conduction_band_bottom_percent": {"Ac 6d": 7, "Ac 5f": 6, "Ce 4f": 6, "Ce 5d": 5, "O 2p": 4, "Y 4d": 3, "the rest": 70}, "shares_of_the_highest_filled_state_percent": {"Ce 4f": 99}, "shares_of_the_lowest_empty_state_percent": {"Ac 5f": 6, "Ac 6d": 3, "Ce 5d": 3, "O 2p": 1, "Y 4d": 1, "the rest": 85}, "other_spins_edge_below_the_valence_band_top_eV": 3.12, "other_spins_edge_above_the_conduction_band_bottom_eV": 0.03, "top_and_bottom_have_opposite_spins": false}, "ground_state": {"method": "r²SCAN+U", "program": "dft", "energy_above_hull_meV_per_atom": 25, "magnetic_order": "ferromagnetic", "kind_of_order_is_decided_in_this_method": false}, "notes_on_the_results": {"notes": ["The rest of the states lies in shells that aren't named, such as most elements' outer s, or in no orbital, as between the atoms. At the conduction-band bottom it is so large that the named shells are a poor description. Most metals' empty p shells aren't projected on, so their neighbours' counts and shares take in part of that weight.", "The remaining notes are on the crystal's structure and ground state.", "The magnetic order is undecided, since the lowest states are too close to rank with confidence.", "The electrons with a U may settle in several states, and this is the lowest that a search found in this cell."]}, "run_times": {"this_property": ["r²SCAN+U single point with density of states (20 atoms, 48 k-points, 567-point k-mesh for the density of states, spin-polarised): 4.8 min on 16 vCPUs (Intel Xeon)."]}}